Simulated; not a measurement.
{"formula": "NbSbF10", "space_group": "P-1", "property": "surface energy and band edges", "of": {"face": "(0 0 1)", "termination": "F, with F at 0.87 Å beneath it as cut"}, "method": {"name": "r²SCAN+rVV10 on a slab, with HSE06 for the band edges that are marked so", "program": "dft", "known_error": "In our tests on ten faces, ionisation energies were on average 0.4 eV off in HSE06 and 0.8 in r²SCAN, and up to 1.1 and 1.7 too low (MgO), and seven faces' affinities 0.3 and 0.4 eV off on average, and up to 0.9 and 1.2; the surface energy is untested."}, "notes": ["Layers, chains or molecules can stay where the learned potential left them, with forces under the limit, so the outer atoms' moves are unsure.", "The cut isn't flat, but goes round some atoms.", "The cut breaks no bond between nearest neighbours.", "The slab is bare and stoichiometric. A learned potential (PET-OMat) chose its cut and starting positions, from which r²SCAN+rVV10 relaxed it, with its middle held. A reconstruction may have been missed.", "The values leave out spin–orbit coupling.", "The remaining notes are on the crystal's structure and ground state.", "The gap of a halide in r²SCAN+rVV10 is typically 25 to 35% too narrow, by our tests."], "caution": "The crystal's structure or ground state is in some doubt; see the notes after the results.", "values": {"surface_energy_J_per_m2": 0.14, "ionisation_energy_eV": 11.11, "electron_affinity_eV": 5.65, "ionisation_energy_hse06_eV": 12.33, "electron_affinity_hse06_eV": 5.31, "gap_at_face_eV": 5.46, "tensile_surface_stress_averaged_over_directions_N_per_m": 0.1, "outer_atoms_move_out_from_slab_middle_A": {"F": -0.05}}, "structure": {"cell": {"a": 5.526, "b": 7.082, "c": 9.167, "alpha": 87.46, "beta": 74.67, "gamma": 79.64}, "sites": [["Nb", "2i", 0.1698, 0.3587, 0.2123], ["Sb", "2i", 0.4712, 0.2316, 0.6876], ["F", "2i", -0.0309, 0.8172, 0.8606], ["F", "2i", 0.0438, 0.3345, 0.4171], ["F", "2i", 0.2099, 0.4644, 0.7411], ["F", "2i", 0.2018, 0.5356, 0.0567], ["F", "2i", 0.2139, 0.0955, 0.6862], ["F", "2i", 0.258, 0.975, 0.3566], ["F", "2i", 0.2931, 0.5946, 0.3039], ["F", "2i", 0.4352, 0.197, 0.8955], ["F", "2i", 0.4837, 0.7017, 0.5154], ["F", "2i", 0.501, 0.2432, 0.1794]], "relaxed_in": "r²SCAN+rVV10", "starting_structure": "a measured one from the Crystallography Open Database", "slab": {"atoms": 72, "thickness_A": 26.5, "surface_cell": {"a": 5.53, "b": 7.08, "gamma": 79.6}}}, "ground_state": {"method": "r²SCAN+rVV10", "program": "dft", "energy_above_hull_meV_per_atom": 0, "magnetic_order": "none"}, "notes_on_the_results": {"notes": ["Another cut of this face gives 0.12 J/m².", "The remaining notes are on the crystal's structure and ground state.", "The crystal's relaxation moved far from the starting structure.", "Its volume ends 10% smaller than in the measured structure from which it began. The calculation leaves out thermal and zero-point expansion."]}, "run_times": {"this_property": ["The learned potential PET-OMat, first guess at the structure, which DFT may not use (24 atoms): 14 s on 4 vCPUs (Intel Xeon).", "The learned potential PET-OMat, screening and relaxations of candidate slabs, 4 runs: from 3.4 min (at most 128 atoms, 1 face) to 10 min (at most 128 atoms, 14 faces) on 16 vCPUs, summing to 24 min.", "r²SCAN+rVV10 relaxation in a fixed cell, 8 runs (cell with vacuum): from 29 s (48 atoms, 9 k-points, 6 steps) to 2.0 min (192 atoms, 3 k-points, 6 steps) on 16 vCPUs (AMD EPYC), summing to 6.8 min.", "r²SCAN+rVV10 single point, 15 runs: from 8 s (24 atoms, 36 k-points) to 2.0 min (192 atoms, 4 k-points, cell with vacuum) on 16 vCPUs (AMD EPYC), summing to 7.7 min.", "r²SCAN+rVV10 single point with band energies, 5 runs: from 8 s (24 atoms, 24 k-points, bands at 1 k-point) to 5.3 min (192 atoms, 4 k-points, bands at 14 k-points, cell with vacuum) on 16 vCPUs (AMD EPYC), summing to 9.1 min.", "r²SCAN+rVV10 single point with band energies (24 atoms, 18 k-points, bands at 1 k-point): 10 s on 4 vCPUs (AMD EPYC).", "HSE06 single point with band energies (24 atoms, 18 k-points, bands at 1 k-point): 23 s on 16 vCPUs (AMD EPYC).", "HSE06 single point, 3 runs (48 atoms, 6 k-points, cell with vacuum): 14 min each on 16 vCPUs (AMD EPYC), summing to 42 min.", "HSE06 single point (120 atoms, 3 k-points, cell with vacuum): 54 min on 32 vCPUs (AMD EPYC).", "Together these used 53 vCPU-hours.", "These runs were for 4 cuts of its faces together."]}}